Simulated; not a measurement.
{"material": "amorphous Ge₁₆As₁₁Se₇₃", "nominal_atomic_percent": {"As": 11.0, "Ge": 16.0, "Se": 73.0}, "how_its_cells_were_made": "A learned potential (a NEP) cooled 6 melts of about 100 atoms (starting temperature 1200 K) at 0.7 K/ps, under 0.3 GPa, and another, PET-MAD, annealed them. VASP, in r²SCAN+rVV10 without spin, then relaxed each glass's atoms and volume at 0 K. The melts were cooled under a load, which was chosen to bring six trial glasses near their measured densities. So fast a quench leaves more disorder than a real glass has, and the composition may really crystallise or unmix.", "cell": "Number 1 of 6. One cell's values scatter about the glass's.", "atoms_in_the_cell": {"As": 10, "Ge": 16, "Se": 71}, "structure": {"method": "A learned potential's quench, last relaxed in r²SCAN+rVV10 by our DFT code.", "cubic_cell_side_angstrom": 14.233, "positions_angstrom": {"As": [[3.08, 7.42, 4.67], [9.77, 13.46, 10.23], [8.96, 7.5, 10.57], [11.84, 5.72, 0.04], [2.18, 12.5, 10.33], [9.49, 8.47, 13.84], [0.07, 0.39, 3.81], [1.79, 3.16, 7.14], [7.29, 6.21, 1.58], [13.29, 13.43, 11.7]], "Ge": [[11.52, 13.25, 0.02], [6.51, 0.22, 9.42], [5.02, 5.26, 9.88], [2.34, 4.67, 12.14], [0.19, 7.98, 2.44], [7.16, 4.97, 6.89], [3.32, 8.72, 8.77], [4.01, 7.81, 12.13], [3.04, 6.38, 1.03], [13.03, 3.94, 6.69], [11.83, 10.37, 2.02], [9.31, 1.96, 14.07], [2.74, 14.14, 5.6], [8.35, 12.29, 7.23], [2.69, 12.63, 13.8], [4.02, 13.47, 2.34]], "Se": [[1.31, 11.39, 12.37], [4.71, 13.33, 4.61], [10.19, 3.11, 12.19], [0.91, 8.65, 9.06], [6.98, 2.39, 0.2], [9.24, 13.84, 13.97], [9.62, 10.3, 1.15], [7.45, 3.32, 3.63], [0.19, 3.63, 12.32], [8.68, 1.1, 9.07], [8.27, 0.02, 5.85], [0.89, 12.73, 5.07], [8.83, 13.14, 3.83], [12.14, 9.76, 4.31], [12.35, 3.05, 4.55], [8.88, 9.59, 11.73], [13.28, 0.49, 13.75], [12.75, 7.5, 4.05], [4.02, 6.53, 8.11], [8.27, 7.11, 6.99], [7.53, 8.37, 8.8], [11.77, 11.62, 12.58], [14.01, 2.3, 8.11], [3.71, 8.5, 0.16], [4.42, 9.65, 10.68], [5.54, 2.6, 4.71], [10.4, 11.99, 8.36], [8.09, 10.36, 5.85], [3.45, 3.51, 10.38], [2.11, 9.11, 3.26], [9.7, 5.17, 13.25], [4.94, 8.85, 5.37], [0.75, 5.9, 1.5], [11.23, 7.77, 9.77], [1.85, 2.05, 4.79], [2.75, 0.78, 13.55], [7.17, 8.15, 0.1], [9.65, 6.26, 2.18], [6.05, 2.45, 12.3], [9.26, 7.72, 4.0], [8.77, 3.74, 5.57], [7.0, 4.12, 9.13], [0.77, 5.24, 6.44], [3.05, 0.21, 7.96], [3.45, 1.4, 1.7], [1.68, 0.49, 10.98], [4.99, 4.6, 5.88], [13.49, 9.32, 0.7], [5.89, 6.37, 11.78], [11.07, 5.08, 7.28], [10.49, 2.68, 1.81], [3.68, 10.15, 6.87], [12.07, 12.7, 2.3], [5.8, 0.15, 11.68], [4.85, 11.61, 13.53], [11.7, 5.49, 9.57], [1.88, 6.92, 11.57], [7.29, 11.39, 3.86], [0.36, 10.45, 7.68], [13.13, 5.58, 12.2], [0.08, 12.34, 9.08], [5.94, 12.78, 1.04], [11.67, 0.63, 10.42], [5.0, 1.57, 8.08], [6.93, 7.12, 3.78], [4.22, 5.95, 3.06], [3.71, 4.44, 14.09], [12.44, 3.51, 0.85], [2.12, 12.15, 1.8], [6.47, 12.2, 8.71], [12.37, 0.8, 5.14]]}}, "density": {"method": "The volume that VASP's r²SCAN+rVV10 gave after the learned potential's quench.", "known_error": "It was about 4% under the measured density in 32 chalcogenide glasses and films.", "g_per_cm3": 4.33}, "thermal_conductivity": {"method": "Calculated by the harmonic theory of Allen and Feldman, in r²SCAN+rVV10 without spin, by our plane-wave PAW DFT code. That relaxed the cell's atoms again at its volume, to 0.003 eV/Å, and found its force constants by perturbation theory, at 300 eV and Γ. They were interpolated to 4×4×4 wavevectors, with the long-ranged forces of the Born charges. A mode's diffusivity sums its couplings to the others by the heat flux, and we gave that sum's delta function a Gaussian's standard deviation of 0.4 meV, which is four spacings of the lower half of the modes. The modes have Bose–Einstein statistics, and the structure is frozen at every temperature. Anharmonicity, the long free paths of sound waves, any electrons' heat and a film's interfaces are left out.", "known_error": "It usually reads low, and it failed its check on changes. For about 35 chalcogenide glasses and films at room temperature, it gave a median of about 0.75 of the measured value, and 0.6 to 1.15 for eight in ten. Most bulk selenides read about 0.7, as did Ge₂Sb₂Te₅, the best-measured film, while one laboratory's films and two Te-rich glasses mostly read high. It followed the changes among bulk Ge–Ga–Se glasses, but among like tellurides it did worse than assuming none. Other temperatures are unchecked, and many such glasses soften or crystallise below 600 K.", "at_300_k_w_per_m_k": 0.136, "along_x_y_and_z_at_300_k_w_per_m_k": [0.146, 0.096, 0.166], "by_temperature_w_per_m_k": {"100 K": 0.123, "150 K": 0.13, "200 K": 0.133, "250 K": 0.135, "300 K": 0.136, "400 K": 0.137, "500 K": 0.137, "600 K": 0.138}}, "dielectric_response": {"method": "Perturbation theory in r²SCAN+rVV10 by our DFT code, on one shifted k-point, with the ions' part from the harmonic modes at Γ. One soft mode can dominate that part in a cell.", "known_error": "These weren't checked against measurements, and defect levels in a quenched cell's gap can inflate them. In 99 chalcogenide cells the electronic constant was a median 6% above that of a method in VASP, and the static one 9%.", "electronic_dielectric_constant": 7.64, "static_dielectric_constant": 11.6, "mean_born_charges_e": {"As": 1.91, "Ge": 2.36, "Se": -0.8}}, "run_times": ["r²SCAN+rVV10 relaxation, perturbation theory with a field and Allen–Feldman sums in our DFT code (97 atoms): 1,075 s on 16 vCPUs (AMD EPYC)."]}